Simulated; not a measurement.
{"material": "amorphous SiO₂/largely crystalline HfO₂ with an oxide layer of 75% Po and 25% Ga", "family": "dipole layers between amorphous silica and largely crystalline hafnia", "design": {"dopant": "Po", "codopant": "Ga", "share": 25}, "added_cations_1e14_per_cm2": {"Ga": 1.81, "Po": 5.44}, "method": "Learned potentials made this structure. NEP89 quenched the two films, and PET-MAD relaxed them, and then, with every mass set to 25 u, melted the middle of the stack at 5000 K, held it at 3200 K for 4.5 ps, cooled it to 1400 K in 9 ps and then to 100 K, and relaxed it. r²SCAN at 500 eV (PAW, Γ point, dipole correction) then relaxed it for up to 12 steps, towards 0.12 eV/Å. Atoms tagged 0 stayed where the potentials put them, and those tagged 2 moved as one body. The undoped stacks' and crystalline oxides' values were calculated beforehand in the DFT code, with the same PAW files. A threshold shift is the vacuum step of a blank, which is the same stack with a layer of HfO₂, less this stack's.", "check_against_measurements": "This method missed its check: for six elements, differences between mean shifts were 0.32 V off, where 0.25 was allowed and predicting no change gives 0.44. That supports a large change's direction, and not its size. The other quantities are unchecked. No measured shift was compared for Ga. No measured shift was compared for Po.", "limits": "There is no silicon channel, gate metal or fixed charge, and the layer was put at the interface by hand. The potentials have no explicit long-range electrostatics. PET-MAD's energies favour large dipoles more than r²SCAN's do, so it probably exaggerates differences between layers. The slab's free faces can set its gap. The melt's height is fixed by an assumed volume for each oxide, which the added thickness mostly repeats.", "note": "This is one small glass. Its step scatters from glass to glass by 0.6 to 1.2 V, depending on the layer, so only the mean of many is a prediction. A state's shares are as the DFT code divides it among the atoms, and another division would give other shares.", "zero_of_the_shifts": "The blank only adds HfO₂ to HfO₂, which should shift nothing, yet its vacuum step lies 0.26 ± 0.05 V from that of the stack with no layer, for an unknown cause. So the zero of these shifts is unsure by about that much, and those from the blank were mostly more negative than the measured ones.", "threshold_shift_of_all_cells_V": {"mean": -0.705, "standard_error": 0.066, "cells": 123, "mean_from_the_stack_with_no_layer": -0.446}, "r2SCAN": {"vacuum_step_hafnia_less_silica_eV": -1.556, "slab_gap_eV": 3.186, "highest_filled_state_shares": {"O": 0.95, "Si": 0.04, "Hf": 0.0, "Po": 0.01, "Ga": 0.0}, "lowest_empty_state_shares": {"O": 0.46, "Si": 0.02, "Hf": 0.03, "Po": 0.47, "Ga": 0.02}, "threshold_shift_V": 0.261, "largest_force_left_eV_per_angstrom": 0.403, "dopants": {"Ga": {"effective_coordination_number": 4.36, "oxygen_bond_angstrom": 1.892, "share_of_its_oxygens_on_Si": 0.25, "share_of_its_oxygens_on_Hf": 0.5}, "Po": {"effective_coordination_number": 4.32, "oxygen_bond_angstrom": 2.124, "share_of_its_oxygens_on_Si": 0.32, "share_of_its_oxygens_on_Hf": 0.6}}, "Si_O_Si_bridges": 41, "oxygens_on_one_Si": 15, "O_O_bonds": 0}, "structure_from_the_learned_potentials": {"cell_angstrom": [10.5, 10.5, 29.0], "elements": "O O Si O O O O Si O O O Si O O O Si O Si Si O O O O O O O Si O Si Si O O O Si O O Si O Si O Si O O O O Si O O Si O Si O O O O Si O O Si O O Si Si O O Si Si O Si Si O O O O Hf O O O O O O O O O Hf Hf O Hf Hf O O Hf O Hf O O O Hf O Hf Hf O O O O O O Hf Hf O O O Hf Hf O O Hf O Hf O O Hf O O O Hf O O O O Hf Hf O Hf O O O Hf O O O O Hf Hf O O O Po Po Po O Po Ga O O O O O O O O Po O Ga Po O O", "tags": "10001001100001100100101100100110101011111001100111110011100001001111001122121112221222121112211211212121222122111212121122221221111222112111212111111111111111111111111", "positions_angstrom": [[6.397, 9.455, 9.561], [10.329, 9.98, 5.313], [3.38, 1.358, 6.016], [6.757, 5.049, 8.21], [0.716, 9.572, 9.886], [6.169, 8.656, 5.513], [4.841, 9.188, 7.695], [1.296, 6.62, 15.26], [9.127, 8.732, 13.483], [3.032, 5.545, 5.088], [8.821, 7.913, 5.389], [7.364, 7.682, 6.056], [7.902, 3.769, 6.241], [7.88, 7.408, 10.151], [4.584, 2.225, 14.12], [0.332, 0.782, 6.132], [10.494, 8.426, 7.422], [3.861, 2.213, 9.045], [10.331, 9.633, 8.511], [9.469, 2.91, 8.237], [4.977, 3.167, 11.562], [4.723, 3.605, 8.837], [6.378, 5.13, 10.693], [3.163, 0.65, 11.784], [10.488, 4.592, 6.533], [1.016, 7.548, 5.122], [9.727, 4.105, 9.37], [3.54, 8.05, 5.75], [9.413, 3.357, 6.677], [7.107, 6.01, 9.508], [0.783, 1.614, 11.835], [0.295, 0.471, 7.735], [9.592, 3.398, 10.83], [10.304, 8.426, 5.791], [0.744, 6.486, 13.67], [1.853, 0.997, 5.696], [1.451, 9.633, 14.944], [2.496, 5.628, 15.674], [4.386, 10.492, 10.947], [6.482, 1.65, 16.074], [4.291, 3.409, 13.015], [9.912, 2.078, 5.809], [6.963, 6.157, 5.753], [7.108, 2.704, 10.236], [0.743, 4.667, 9.002], [3.625, 4.202, 5.854], [1.872, 6.428, 7.254], [1.958, 8.123, 15.422], [7.667, 8.615, 9.094], [3.957, 9.082, 10.216], [5.79, 3.684, 10.24], [8.748, 5.361, 9.443], [3.558, 1.579, 7.623], [3.666, 2.724, 5.165], [5.449, 10.033, 12.135], [5.094, 8.539, 9.158], [2.544, 2.446, 9.983], [4.324, 0.111, 5.549], [2.386, 6.914, 5.77], [5.187, 4.408, 6.222], [7.48, 7.823, 7.656], [8.956, 9.597, 14.916], [4.714, 9.126, 6.094], [2.556, 3.998, 7.078], [7.918, 8.724, 15.749], [2.323, 2.03, 11.54], [8.314, 2.494, 11.32], [8.695, 0.913, 11.333], [6.7, 4.818, 6.599], [1.29, 4.928, 7.49], [2.704, 3.194, 12.61], [8.818, 9.709, 9.005], [6.383, 5.714, 23.848], [1.133, 8.468, 22.087], [7.983, 2.481, 14.772], [1.125, 5.741, 21.896], [5.262, 9.753, 15.014], [4.205, 7.235, 17.931], [1.313, 9.665, 13.351], [4.637, 8.47, 22.075], [4.635, 0.495, 21.89], [6.383, 0.464, 23.843], [3.017, 1.822, 19.865], [2.88, 5.716, 23.841], [9.886, 9.588, 22.384], [8.131, 1.751, 23.48], [6.163, 1.784, 19.401], [8.132, 7.0, 23.477], [1.17, 0.737, 19.766], [2.898, 4.53, 20.202], [6.349, 4.683, 20.198], [4.633, 1.753, 23.474], [4.632, 3.219, 22.085], [4.646, 5.964, 19.712], [2.943, 7.089, 20.131], [9.883, 8.153, 23.912], [4.774, 1.087, 9.826], [9.945, 3.206, 18.65], [6.381, 8.156, 23.899], [2.893, 8.563, 18.673], [4.633, 7.005, 23.469], [8.021, 6.856, 17.59], [6.381, 2.905, 23.908], [1.271, 9.852, 18.277], [1.129, 3.216, 22.084], [9.88, 5.711, 23.848], [8.139, 8.465, 22.087], [4.382, 0.984, 15.611], [9.878, 4.335, 22.377], [9.879, 2.903, 23.905], [6.992, 4.321, 15.434], [4.217, 2.202, 17.325], [7.97, 5.889, 19.667], [2.879, 4.336, 22.377], [4.363, 9.937, 18.118], [2.886, 8.155, 23.898], [4.642, 0.492, 19.776], [9.886, 0.463, 23.856], [2.788, 3.302, 18.512], [6.36, 9.986, 20.338], [2.88, 2.904, 23.904], [2.886, 9.588, 22.373], [8.138, 0.489, 21.899], [4.634, 5.74, 21.892], [9.76, 7.03, 19.761], [1.131, 1.752, 23.476], [2.887, 0.464, 23.841], [1.296, 7.314, 18.262], [8.449, 4.588, 18.123], [4.294, 4.737, 17.994], [8.747, 5.286, 16.19], [6.383, 4.337, 22.379], [8.129, 3.212, 22.084], [1.13, 7.002, 23.476], [9.89, 9.787, 20.076], [7.94, 2.938, 12.86], [8.13, 5.74, 21.895], [1.154, 5.918, 19.781], [8.285, 2.005, 18.159], [2.87, 9.815, 20.297], [1.128, 0.493, 21.895], [8.579, 0.593, 14.502], [6.389, 9.588, 22.374], [8.045, 0.596, 19.723], [5.541, 7.015, 9.264], [10.42, 6.358, 16.071], [2.543, 0.205, 15.486], [6.574, 8.313, 17.336], [10.416, 10.308, 11.719], [10.032, 8.546, 18.294], [4.738, 4.833, 13.602], [9.416, 6.836, 12.825], [4.031, 5.99, 16.565], [9.882, 1.772, 20.07], [1.127, 4.549, 18.302], [8.307, 5.908, 14.191], [6.343, 7.134, 19.46], [10.435, 9.683, 15.635], [9.9, 4.535, 20.249], [1.123, 2.084, 18.2], [5.508, 6.661, 15.719], [6.35, 2.946, 17.69], [7.943, 9.654, 18.305], [6.204, 5.698, 14.267], [4.804, 8.566, 13.422], [6.352, 7.326, 13.209], [9.407, 3.43, 15.816]]}, "structure_after_r2SCAN": {"cell_angstrom": [10.5, 10.5, 29.0], "elements": "O O Si O O O O Si O O O Si O O O Si O Si Si O O O O O O O Si O Si Si O O O Si O O Si O Si O Si O O O O Si O O Si O Si O O O O Si O O Si O O Si Si O O Si Si O Si Si O O O O Hf O O O O O O O O O Hf Hf O Hf Hf O O Hf O Hf O O O Hf O Hf Hf O O O O O O Hf Hf O O O Hf Hf O O Hf O Hf O O Hf O O O Hf O O O O Hf Hf O Hf O O O Hf O O O O Hf Hf O O O Po Po Po O Po Ga O O O O O O O O Po O Ga Po O O", "tags": "10001001100001100100101100100110101011111001100111110011100001001111001122121112221222121112211211212121222122111212121122221221111222112111212111111111111111111111111", "positions_angstrom": [[6.37, 9.433, 9.576], [10.329, 9.98, 5.313], [3.38, 1.358, 6.016], [6.757, 5.049, 8.21], [0.702, 9.512, 9.869], [6.169, 8.656, 5.513], [4.841, 9.188, 7.695], [1.066, 6.378, 14.727], [8.942, 8.44, 12.934], [3.032, 5.545, 5.088], [8.821, 7.913, 5.389], [7.364, 7.682, 6.056], [7.902, 3.769, 6.241], [7.832, 7.413, 10.16], [4.212, 2.003, 13.986], [0.332, 0.782, 6.132], [10.494, 8.426, 7.422], [3.84, 2.225, 9.026], [10.331, 9.633, 8.511], [9.469, 2.91, 8.237], [4.916, 3.146, 11.56], [4.723, 3.605, 8.837], [6.324, 5.139, 10.704], [3.013, 0.617, 11.66], [10.488, 4.592, 6.533], [1.016, 7.548, 5.122], [9.698, 4.115, 9.363], [3.54, 8.05, 5.75], [9.413, 3.357, 6.677], [7.032, 6.021, 9.494], [0.633, 1.558, 11.676], [0.295, 0.471, 7.735], [9.506, 3.43, 10.83], [10.304, 8.426, 5.791], [0.565, 6.29, 13.134], [1.853, 0.997, 5.696], [1.228, 9.361, 14.566], [2.242, 5.361, 15.12], [4.282, 10.486, 10.891], [6.181, 1.413, 15.68], [4.067, 3.254, 12.954], [9.912, 2.078, 5.809], [6.963, 6.157, 5.753], [7.035, 2.747, 10.118], [0.712, 4.694, 9.004], [3.625, 4.202, 5.854], [1.872, 6.428, 7.254], [1.78, 7.858, 14.986], [7.648, 8.623, 9.081], [3.903, 9.043, 10.173], [5.725, 3.689, 10.241], [8.721, 5.391, 9.486], [3.558, 1.579, 7.623], [3.666, 2.724, 5.165], [5.288, 9.99, 12.107], [5.072, 8.53, 9.141], [2.466, 2.436, 9.872], [4.324, 0.111, 5.549], [2.386, 6.914, 5.77], [5.187, 4.408, 6.222], [7.48, 7.823, 7.656], [8.704, 9.266, 14.379], [4.714, 9.126, 6.094], [2.556, 3.998, 7.078], [7.612, 8.419, 15.146], [2.153, 1.982, 11.401], [8.225, 2.444, 11.187], [8.586, 0.898, 11.047], [6.7, 4.818, 6.599], [1.29, 4.928, 7.49], [2.517, 3.176, 12.433], [8.81, 9.698, 8.991], [6.041, 5.458, 23.18], [0.791, 8.212, 21.42], [7.804, 2.168, 14.582], [0.782, 5.484, 21.228], [4.967, 9.346, 14.794], [3.908, 7.02, 17.258], [1.199, 9.442, 12.971], [4.295, 8.214, 21.408], [4.293, 0.239, 21.223], [6.041, 0.208, 23.176], [2.621, 1.612, 19.337], [2.538, 5.459, 23.174], [9.543, 9.332, 21.717], [7.789, 1.495, 22.813], [5.92, 1.604, 18.932], [7.79, 6.744, 22.81], [0.83, 0.488, 19.117], [2.562, 4.317, 19.56], [5.999, 4.413, 19.519], [4.291, 1.496, 22.807], [4.289, 2.962, 21.418], [4.315, 5.746, 19.072], [2.633, 6.874, 19.467], [9.54, 7.896, 23.245], [4.734, 1.086, 9.813], [9.636, 2.962, 17.944], [6.038, 7.899, 23.232], [2.552, 8.322, 17.987], [4.29, 6.749, 22.802], [7.784, 6.662, 17.037], [6.038, 2.649, 23.241], [0.919, 9.613, 17.641], [0.786, 2.96, 21.417], [9.538, 5.455, 23.18], [7.797, 8.209, 21.42], [4.12, 0.629, 15.433], [9.536, 4.078, 21.71], [9.537, 2.647, 23.238], [6.824, 4.064, 15.049], [3.967, 1.886, 17.075], [7.653, 5.678, 19.081], [2.537, 4.08, 21.71], [4.058, 9.774, 17.391], [2.544, 7.898, 23.231], [4.304, 0.346, 19.096], [9.544, 0.206, 23.189], [2.442, 3.071, 17.944], [5.986, 9.73, 19.636], [2.538, 2.648, 23.237], [2.544, 9.331, 21.706], [7.796, 0.233, 21.232], [4.292, 5.484, 21.225], [9.432, 6.8, 19.168], [0.789, 1.495, 22.809], [2.545, 0.207, 23.174], [0.958, 7.089, 17.654], [8.035, 4.335, 17.59], [3.99, 4.486, 17.363], [8.494, 5.11, 15.712], [6.041, 4.08, 21.712], [7.787, 2.955, 21.417], [0.788, 6.746, 22.809], [9.562, 9.527, 19.472], [7.797, 2.772, 12.729], [7.788, 5.483, 21.228], [0.804, 5.69, 19.136], [7.948, 1.782, 17.511], [2.592, 9.573, 19.603], [0.786, 0.237, 21.228], [8.427, 0.318, 14.071], [6.047, 9.331, 21.706], [7.714, 0.348, 19.077], [5.523, 7.0, 9.223], [10.166, 6.169, 15.505], [2.253, -0.05, 15.166], [6.227, 8.062, 16.721], [10.237, 10.263, 11.564], [9.664, 8.303, 17.694], [4.493, 4.658, 13.632], [9.227, 6.542, 12.261], [3.833, 5.698, 15.909], [9.558, 1.519, 19.372], [0.795, 4.33, 17.656], [8.077, 5.674, 13.664], [6.011, 6.885, 18.847], [10.17, 9.304, 15.146], [9.586, 4.285, 19.587], [0.833, 1.84, 17.55], [5.443, 6.447, 15.333], [6.081, 2.822, 17.274], [7.678, 9.467, 17.634], [6.1, 5.521, 13.819], [4.534, 8.385, 13.074], [6.024, 7.144, 12.768], [9.244, 3.209, 15.588]]}, "run_times": ["melt and quench of 2 cells with the learned potential PET-MAD, 64 runs (167 atoms): 2,151 to 11,276 s each on 4 vCPUs (AMD EPYC, Intel Xeon).", "r²SCAN relaxation, 127 runs (167 atoms): 520 to 3,984 s each on 16 vCPUs (AMD EPYC, Intel Xeon).", "HSE06 single point, 4 runs (167 atoms): 663 to 1,108 s each on 16 vCPUs (AMD EPYC, Intel Xeon)."]}